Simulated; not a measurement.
{"formula": "Zn3P2S8", "space_group": "P-4n2", "property": "point defect", "of": {"defect": "interstitial S"}, "method": {"name": "HSE06 supercell at one k-point, with the atoms held where r²SCAN left them after a search in PBEsol, and corrected for its size", "program": "VASP 6.6.1, with our DFT code for the band gap and the permittivities, and pydefect 0.10.1 for the correction"}, "notes": ["Charges from +2 to −2 were calculated, in a supercell of 52 atoms whose images lie 11.1 Å apart. There, at one mean-value k-point, away from Γ, VASP relaxed 16 defect structures with PBEsol, and then, with r²SCAN, the best at each charge that the defect held. A relaxation stops, often at its first step in the second functional, once it is predicted to gain under 4 meV more in the first or 8 meV in the second, and that gain is counted. One that runs out of steps may have up to 50 meV left. The size correction (after Kumagai and Oba) uses a static permittivity of 8.0 to 9.2 by axis.", "VASP then ran HSE06 on six of the defect's structures and on the perfect cell, with the atoms held. Those are the states that were stable in r²SCAN or might become so, and the hybrid hasn't tested any other charge. The valence-band top is the perfect cell's highest level, moved by r²SCAN's step from its k-point to the true top, and the gap of 3.5 eV is HSE06's by our DFT code.", "Only its likeliest places were calculated, so a lower one may have been missed. Only the nearest neighbours are listed, so longer bonds may be left out.", "The remaining notes are on the crystal's structure and ground state.", "The gap in r²SCAN is typically 20 to 30% too narrow, by our tests."], "caution": "Some of these results are doubtful; see the notes after them.", "values": {"host_band_gap_eV": 3.46, "stable_charges": [2, 0, -2], "transition_levels": [{"charges": "+2/0", "above_valence_band_eV": 0.55, "below_conduction_band_eV": 2.91}, {"charges": "0/-2", "above_valence_band_eV": 2.74, "below_conduction_band_eV": 0.72}]}, "structure": {"cell": {"a": 7.833, "c": 9.096}, "sites": [["Zn", "2a", 0, 0, 0], ["Zn", "4h", 0, 0.5, 0.0154], ["P", "4f", 0.2423, 0.2577, 0.25], ["S", "8i", 0.0235, 0.7485, 0.8622], ["S", "8i", 0.0312, 0.237, 0.3749]], "relaxed_in": "r²SCAN", "starting_structure": "a measured one from the Crystallography Open Database"}, "ground_state": {"method": "r²SCAN", "program": "our DFT code", "energy_above_hull_meV_per_atom": 0, "magnetic_order": "none"}, "notes_on_the_results": {"notes": ["As the Fermi level rises through the gap, the defect's charge goes from +2 to 0, then −2. (+2/0) lies 0.55 eV above the valence-band top and 2.91 eV below the conduction-band bottom. It takes more than one electron at once (negative U), and there the charge +1 lies 0.17 eV higher. (0/−2) lies 2.74 eV above the valence-band top and 0.72 eV below the conduction-band bottom. It takes more than one electron at once (negative U), and there the charge −1 lies 0.85 eV higher.", "Counting from the valence-band top, the study from r²SCAN's energies, in the same gap, has (+2/0) at 0.56 eV; (0/−2) at 2.69 eV.", "At a charge of −2, it has 1 P at 2.22 Å and 2 Zn at 2.31 to 2.38 Å, and one S atom has moved 1.5 Å away from it. At a charge of 0, it has 1 S at 2.07 Å and 1 Zn at 2.32 Å. At a charge of +2, it has 2 S at 2.07 Å.", "HSE06 often makes so wide a gap too narrow, by a few tenths of an eV or, in the widest, by over 2 eV, so levels may lie further from one edge or both than is given, and one just inside the true gap may be missed."], "on_the_method": {"known_error": "This sort of defect wasn't checked systematically, but donors' levels deeper than 0.1 eV were 0.3 eV from measured ones on average, and anion vacancies' 0.5 eV."}}, "run_times": {"this_property": ["Our DFT code, r²SCAN single point (26 atoms, 3×3×3 k-mesh): 17 s on 4 vCPUs (AMD EPYC).", "Our DFT code, HSE06 single point with band energies (26 atoms, 3×3×3 k-mesh, bands at 1 k-point): 2.6 min on 16 vCPUs (AMD EPYC).", "Our DFT code, r²SCAN single point with band energies (26 atoms, 32 k-points, bands at 4 k-points): 17 s on 4 vCPUs (AMD EPYC).", "Our DFT code, r²SCAN DFPT Γ-point phonons, permittivity and Born charges with their ground state (26 atoms, 36 k-points, further k-points of its own for the field's response): 1.7 min on 16 vCPUs (AMD EPYC).", "pydefect, finite-size charge corrections, 27 runs: 2 to 3 s each on 4 vCPUs, summing to 64 s.", "Its runs, timed or not, include those on the perfect crystal, and the semilocal search for the defect's structures."]}}